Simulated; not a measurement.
{"formula": "La2YAuTe5", "space_group": "Cmc2_1", "property": "orbital make-up of the electronic states", "method": {"name": "r²SCAN+rVV10, with Löwdin's projections of the states", "program": "our DFT code", "known_error": "In our tests on 61 crystals, our DFT code and VASP agreed within 0.05 eV on a centre and 1 point on a share nine times in ten, but another choice of orbitals often changes a share by 10 to 60% of itself, and typically moves a centre by 0.1 eV, or by 0.3 for an early metal's d and 0.7 for a metal's p."}, "notes": ["Our DFT code projects the states on free atoms' orbitals, made orthogonal by Löwdin's method, and our own script averages over energy, so counts and shares are approximate.", "A shell's centre is the mean energy of the middle 80% of its filled states, over all its element's atoms, and its marks are the means around their 10% and 90% points. Its count includes its share of the bonds, so a formally empty shell has one too.", "Energies are from the valence-band top, and states are counted down to −12 eV, or −17 for La 5d, Y 4d, Te 5s and Te 5p. A shell may have gaps between its marks, so its centre is a mean and needn't be a level. Weight in a distant band can pull a mark far out, and the centre too.", "The shares of the highest filled and the lowest empty state are means over any states that are degenerate with them. Those within 0.3 eV can differ, since a flatter band nearby can outweigh that state.", "The rest of the states lies in shells that aren't named, such as most elements' outer s, or in no orbital, as between the atoms. Most metals' empty p shells aren't projected on, so their neighbours' counts and shares take in part of that weight.", "The d shells of La and Y are wide enough to take in part of the neighbours' states, so their weight in the filled states can be too high.", "The f shell of La is empty in the free atom, so its count is mixed in from other states, and its weight in the filled states depends much on the projection.", "r²SCAN puts the empty f levels of La too low, so their share of the lowest empty states can be too high.", "These states are calculated without spin–orbit coupling, which would split Au 5d and Te 5p, and could mix or swap the make-up of the band edges.", "The remaining notes are on the crystal's structure and ground state.", "The ground state's band edges weren't searched for again with spin–orbit coupling, so its gap with that may be too wide. The ground state's two gaps alone don't show whether spin–orbit coupling has inverted the bands.", "Without spin–orbit coupling, a narrow gap in r²SCAN+rVV10 of a compound of Sb, Te, Hg or Tl can be too wide as well as too narrow."], "values": {"filled_shells": {"La 5d": {"electrons_per_atom": 1.9, "centre_eV": null, "lower_mark_eV": null, "upper_mark_eV": -1.5}, "La 4f": {"electrons_per_atom": 0.2, "centre_eV": -2.08, "lower_mark_eV": -4.6, "upper_mark_eV": -0.7}, "Y 4d": {"electrons_per_atom": 2.0, "centre_eV": null, "lower_mark_eV": null, "upper_mark_eV": -1.1}, "Au 5d": {"electrons_per_atom": 9.7, "centre_eV": -4.58, "lower_mark_eV": -5.5, "upper_mark_eV": -2.3}, "Te 5s": {"electrons_per_atom": 1.7, "centre_eV": -11.45, "lower_mark_eV": -12.1, "upper_mark_eV": -9.7}, "Te 5p": {"electrons_per_atom": 4.5, "centre_eV": -3.0, "lower_mark_eV": -5.2, "upper_mark_eV": -1.3}}, "shares_within_0.3_eV_of_the_valence_band_top_percent": {"Te 5p": 63, "Au 5d": 14, "Y 4d": 9, "La 5d": 6, "La 4f": 3, "the rest": 4}, "shares_within_0.3_eV_of_the_conduction_band_bottom_percent": {"Y 4d": 29, "La 5d": 26, "Te 5p": 19, "La 4f": 13, "Au 5d": 4, "Te 5s": 1, "the rest": 8}, "shares_of_the_highest_filled_state_percent": {"Te 5p": 70, "Au 5d": 14, "Y 4d": 8, "La 5d": 4, "La 4f": 2, "the rest": 2}, "shares_of_the_lowest_empty_state_percent": {"Y 4d": 43, "La 5d": 25, "La 4f": 12, "Te 5p": 10, "Au 5d": 2, "Te 5s": 1, "the rest": 7}}, "structure": {"cell": {"a": 4.397, "b": 19.082, "c": 13.211}, "sites": [["La", "4a", 0, 0.1141, 0], ["La", "4a", 0, 0.1225, 0.378], ["Y", "4a", 0, 0.1889, 0.6788], ["Au", "4a", 0, 0.4278, 0.2328], ["Te", "4a", 0, 0.0386, 0.6217], ["Te", "4a", 0, 0.2904, 0.0184], ["Te", "4a", 0, 0.3043, 0.3454], ["Te", "4a", 0, 0.3533, 0.687], ["Te", "4a", 0, 0.4996, 0.9134]], "relaxed_in": "r²SCAN+rVV10", "starting_structure": "a calculated one from the Alexandria database"}, "ground_state": {"method": "r²SCAN+rVV10", "program": "our DFT code", "energy_above_hull_meV_per_atom": 30, "magnetic_order": "none"}, "notes_on_the_results": {"notes": ["Part of La 5d lies far down, among the s bands, which pull its lower mark down to −9.5 eV, and can pull its centre too, which comes out at −3.45 eV, so neither is given as a value.", "Part of Y 4d lies far down, among the s bands, which pull its lower mark down to −9.4 eV, and can pull its centre too, which comes out at −3.34 eV, so neither is given as a value."]}, "run_times": {"this_property": ["Our DFT code, r²SCAN+rVV10 single point with density of states (18 atoms, 147 k-points, 845-point k-mesh for the density of states): 3.9 min on 16 vCPUs (AMD EPYC)."]}}